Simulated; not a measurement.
{"material": "amorphous Si₂Ta₂O₉ on GaN", "family": "amorphous insulators on GaN and silicon carbide", "design": {"channel": "GaN", "host": "Si", "guest": "Ta", "share": 0.5, "nitrogen": 0}, "what": "one periodic stack of amorphous Si₂Ta₂O₉ and GaN(0001), with two interfaces", "formula": "Ga120Ta18H18N120O90Si18", "method": "Quenched from the melt with the learned potential PET-MAD, and partly relaxed in r²SCAN with the channel's inner planes held. The barriers use this stack's line-up, HSE06 edges for the channel, and dielectric-dependent PBE0 edges for the vibrating glass. The channel is two mirrored halves, whose backs are capped with hydrogen and face each other across a gap.", "check_against_measurements": {"summary": "Barriers for holes were compared with 18 photoemission values from three groups, mostly of simple oxides on GaN. A change of insulator within one group's values was 0.63 eV off, against 1.03 eV for predicting no change, but among the metal oxides alone it was hardly better than predicting no change. Barriers for electrons failed the same check (1.6 eV off, no better than no change), and oxynitrides, the interface's own dipole and the other properties are unchecked.", "properties": {"barrier for holes": {"bar": "missed, with an error in a change of 0.63 eV, where 0.5 was allowed and predicting no change gives 1.03", "least_change_taken_as_resolved": "0.65 eV"}}, "failed": {"barrier for electrons": "an error in a change of 1.63 eV, against a bar of 0.50 and 1.60 for predicting no change"}}, "known_limit": "Against 12 measured cases on GaN and SiC, ten of this method's conduction edges were within about 0.8 eV, as often high as low. MgO's was about 3 eV too low, and that of an oxide of Al and Ti 1.5 eV too high. So a change in the barrier for electrons between insulators was no better than predicting none.", "caveats": ["By our own rule, a cell is partly crystallised if its cations' strongest Bragg peak is over half a perfect crystal's. Glassy ones have 0.15 to 0.4 of it, and some lie between.", "The hybrid's gaps of these glasses can miss those of real films by about 2 eV either way. Silica's is 9.9 eV against a measured 8.9 (Afanas'ev and Stesmans, 2000), and MgO's barriers on GaN are 2.3 eV for holes and 0.1 for electrons, against a measured 1.2 and 2.8 (Supardan and colleagues, 2019)."], "against_photoemission": "This very pair wasn't compared. In the check's SiO₂ on GaN, the barrier for holes is within 0.1 eV of the median of 2 series of measurements (whose values span 1.2 eV). In the check's Ta₂O₅ on GaN, the insulator's conduction edge over the channel's valence edge is 0.78 eV above one group's measured value, and the barrier for holes is 0.44 eV above one group's measured value. This design may miss by another amount.", "quench_ps": 13.8, "partly_crystallised": false, "strongest_bragg_peak_of_the_cations": 0.248, "barriers_ev": {"electrons": 2.362, "holes": 1.24}, "r2scan_gap_at_one_k_point_ev": 2.359, "largest_force_left_ev_angstrom": 0.049, "structure_from_learned_potential": {"lattice_angstrom": [[9.567, 5.524, 0.0], [-9.567, 5.524, 0.0], [0.0, 0.0, 47.793]], "sites_fractional": [["Ga", 0.0004, 0.5019, 0.5851], ["Ga", 0.1637, 0.8356, 0.5857], ["Ga", 0.0027, 0.0025, 0.5909], ["Ga", 0.1643, 0.3317, 0.587], ["Ga", 0.3266, 0.6623, 0.5857], ["Ga", 0.3339, 0.1689, 0.5879], ["Ga", 0.4971, 0.5005, 0.5857], ["Ga", 0.6644, 0.8274, 0.5891], ["Ga", 0.4996, 0.0015, 0.5805], ["Ga", 0.6673, 0.3439, 0.5897], ["Ga", 0.8356, 0.6678, 0.5869], ["Ga", 0.8386, 0.1671, 0.5868], ["N", 0.1654, 0.6706, 0.5728], ["N", 0.3347, 0.0026, 0.5725], ["N", 0.1644, 0.1655, 0.5744], ["N", 0.3293, 0.4974, 0.572], ["N", 0.4992, 0.8324, 0.5746], ["N", 0.4989, 0.3333, 0.5741], ["N", 0.666, 0.6655, 0.5736], ["N", 0.8315, 0.9941, 0.5753], ["N", 0.6692, 0.172, 0.5763], ["N", 0.833, 0.4998, 0.573], ["N", 0.9967, 0.8375, 0.5735], ["N", 0.0012, 0.3351, 0.5729], ["Ga", 0.1664, 0.6673, 0.5323], ["Ga", 0.3319, 0.0005, 0.5318], ["Ga", 0.1656, 0.166, 0.5334], ["Ga", 0.3325, 0.4987, 0.5321], ["Ga", 0.5004, 0.8315, 0.5324], ["Ga", 0.4998, 0.333, 0.5332], ["Ga", 0.6669, 0.6665, 0.533], ["Ga", 0.8339, 0.9981, 0.5339], ["Ga", 0.6693, 0.17, 0.5329], ["Ga", 0.833, 0.5002, 0.5327], ["Ga", 0.9987, 0.8345, 0.5331], ["Ga", 0.0013, 0.3341, 0.5325], ["N", 0.0, 0.5, 0.5193], ["N", 0.1667, 0.8333, 0.5193], ["N", 0.0, 0.0, 0.5193], ["N", 0.1667, 0.3333, 0.5193], ["N", 0.3333, 0.6667, 0.5193], ["N", 0.3333, 0.1667, 0.5193], ["N", 0.5, 0.5, 0.5193], ["N", 0.6667, 0.8333, 0.5193], ["N", 0.5, 0.0, 0.5193], ["N", 0.6667, 0.3333, 0.5193], ["N", 0.8333, 0.6667, 0.5193], ["N", 0.8333, 0.1667, 0.5193], ["Ga", 0.0, 0.5, 0.4784], ["Ga", 0.1667, 0.8333, 0.4784], ["Ga", 0.0, 0.0, 0.4784], ["Ga", 0.1667, 0.3333, 0.4784], ["Ga", 0.3333, 0.6667, 0.4784], ["Ga", 0.3333, 0.1667, 0.4784], ["Ga", 0.5, 0.5, 0.4784], ["Ga", 0.6667, 0.8333, 0.4784], ["Ga", 0.5, 0.0, 0.4784], ["Ga", 0.6667, 0.3333, 0.4784], ["Ga", 0.8333, 0.6667, 0.4784], ["Ga", 0.8333, 0.1667, 0.4784], ["N", 0.1667, 0.6667, 0.465], ["N", 0.3333, 1.0, 0.465], ["N", 0.1667, 0.1667, 0.465], ["N", 0.3333, 0.5, 0.465], ["N", 0.5, 0.8333, 0.465], ["N", 0.5, 0.3333, 0.465], ["N", 0.6667, 0.6667, 0.465], ["N", 0.8333, 1.0, 0.465], ["N", 0.6667, 0.1667, 0.465], ["N", 0.8333, 0.5, 0.465], ["N", 0.0, 0.8333, 0.465], ["N", 1.0, 0.3333, 0.465], ["Ga", 0.1667, 0.6667, 0.424], ["Ga", 0.3333, 1.0, 0.424], ["Ga", 0.1667, 0.1667, 0.424], ["Ga", 0.3333, 0.5, 0.424], ["Ga", 0.5, 0.8333, 0.424], ["Ga", 0.5, 0.3333, 0.424], ["Ga", 0.6667, 0.6667, 0.424], ["Ga", 0.8333, 1.0, 0.424], ["Ga", 0.6667, 0.1667, 0.424], ["Ga", 0.8333, 0.5, 0.424], ["Ga", 0.0, 0.8333, 0.424], ["Ga", 1.0, 0.3333, 0.424], ["N", 0.0, 0.5, 0.4106], ["N", 0.1667, 0.8333, 0.4106], ["N", 0.0, 0.0, 0.4106], ["N", 0.1667, 0.3333, 0.4106], ["N", 0.3333, 0.6667, 0.4106], ["N", 0.3333, 0.1667, 0.4106], ["N", 0.5, 0.5, 0.4106], ["N", 0.6667, 0.8333, 0.4106], ["N", 0.5, 0.0, 0.4106], ["N", 0.6667, 0.3333, 0.4106], ["N", 0.8333, 0.6667, 0.4106], ["N", 0.8333, 0.1667, 0.4106], ["Ga", 0.0, 0.5, 0.3697], ["Ga", 0.1667, 0.8333, 0.3697], ["Ga", 0.0, 0.0, 0.3697], ["Ga", 0.1667, 0.3333, 0.3697], ["Ga", 0.3333, 0.6667, 0.3697], ["Ga", 0.3333, 0.1667, 0.3697], ["Ga", 0.5, 0.5, 0.3697], ["Ga", 0.6667, 0.8333, 0.3697], ["Ga", 0.5, 0.0, 0.3697], ["Ga", 0.6667, 0.3333, 0.3697], ["Ga", 0.8333, 0.6667, 0.3697], ["Ga", 0.8333, 0.1667, 0.3697], ["N", 0.1667, 0.6667, 0.3563], ["N", 0.3333, 1.0, 0.3563], ["N", 0.1667, 0.1667, 0.3563], ["N", 0.3333, 0.5, 0.3563], ["N", 0.5, 0.8333, 0.3563], ["N", 0.5, 0.3333, 0.3563], ["N", 0.6667, 0.6667, 0.3563], ["N", 0.8333, 1.0, 0.3563], ["N", 0.6667, 0.1667, 0.3563], ["N", 0.8333, 0.5, 0.3563], ["N", 0.0, 0.8333, 0.3563], ["N", 1.0, 0.3333, 0.3563], ["H", 0.3333, 1.0, 0.335], ["H", 0.1667, 0.1667, 0.335], ["H", 0.3333, 0.5, 0.335], ["H", 0.5, 0.8333, 0.335], ["H", 0.6667, 0.6667, 0.335], ["H", 0.6667, 0.1667, 0.335], ["H", 0.8333, 0.5, 0.335], ["H", 0.0, 0.8333, 0.335], ["H", 1.0, 0.3333, 0.335], ["Ga", 0.0064, 0.5035, 0.9971], ["Ga", 0.1653, 0.8341, 0.0005], ["Ga", 0.001, 0.0112, 0.9989], ["Ga", 0.1742, 0.3442, 0.0006], ["Ga", 0.3371, 0.672, 0.001], ["Ga", 0.3368, 0.1677, 0.0065], ["Ga", 0.5086, 0.5042, 0.0017], ["Ga", 0.6717, 0.8352, 0.9997], ["Ga", 0.5002, 0.007, 0.9979], ["Ga", 0.6776, 0.3402, 0.9963], ["Ga", 0.8419, 0.6771, 0.0009], ["Ga", 0.833, 0.17, 0.0015], ["N", 0.1679, 0.6691, 0.0137], ["N", 0.3317, 0.9986, 0.0141], ["N", 0.1725, 0.1746, 0.0135], ["N", 0.3422, 0.5066, 0.0136], ["N", 0.5054, 0.8416, 0.0119], ["N", 0.5073, 0.3331, 0.0127], ["N", 0.6731, 0.6702, 0.015], ["N", 0.8337, 0.0034, 0.0139], ["N", 0.6659, 0.1716, 0.0126], ["N", 0.8399, 0.5066, 0.012], ["N", 0.005, 0.8465, 0.0134], ["N", 0.0038, 0.3385, 0.0137], ["Ga", 0.1659, 0.6659, 0.0542], ["Ga", 0.3332, 0.9979, 0.0551], ["Ga", 0.1656, 0.1672, 0.0548], ["Ga", 0.3344, 0.5008, 0.0545], ["Ga", 0.5015, 0.8351, 0.0536], ["Ga", 0.5033, 0.3347, 0.0546], ["Ga", 0.6684, 0.6679, 0.0549], ["Ga", 0.833, 0.9999, 0.0543], ["Ga", 0.6663, 0.1677, 0.0536], ["Ga", 0.8345, 0.5005, 0.0533], ["Ga", 0.0006, 0.8354, 0.0542], ["Ga", 0.0003, 0.3349, 0.0542], ["N", 0.0, 0.5, 0.0677], ["N", 0.1667, 0.8333, 0.0677], ["N", 0.0, 0.0, 0.0677], ["N", 0.1667, 0.3333, 0.0677], ["N", 0.3333, 0.6667, 0.0677], ["N", 0.3333, 0.1667, 0.0677], ["N", 0.5, 0.5, 0.0677], ["N", 0.6667, 0.8333, 0.0677], ["N", 0.5, 0.0, 0.0677], ["N", 0.6667, 0.3333, 0.0677], ["N", 0.8333, 0.6667, 0.0677], ["N", 0.8333, 0.1667, 0.0677], ["Ga", 0.0, 0.5, 0.1087], ["Ga", 0.1667, 0.8333, 0.1087], ["Ga", 0.0, 0.0, 0.1087], ["Ga", 0.1667, 0.3333, 0.1087], ["Ga", 0.3333, 0.6667, 0.1087], ["Ga", 0.3333, 0.1667, 0.1087], ["Ga", 0.5, 0.5, 0.1087], ["Ga", 0.6667, 0.8333, 0.1087], ["Ga", 0.5, 0.0, 0.1087], ["Ga", 0.6667, 0.3333, 0.1087], ["Ga", 0.8333, 0.6667, 0.1087], ["Ga", 0.8333, 0.1667, 0.1087], ["N", 0.1667, 0.6667, 0.1221], ["N", 0.3333, 1.0, 0.1221], ["N", 0.1667, 0.1667, 0.1221], ["N", 0.3333, 0.5, 0.1221], ["N", 0.5, 0.8333, 0.1221], ["N", 0.5, 0.3333, 0.1221], ["N", 0.6667, 0.6667, 0.1221], ["N", 0.8333, 1.0, 0.1221], ["N", 0.6667, 0.1667, 0.1221], ["N", 0.8333, 0.5, 0.1221], ["N", 0.0, 0.8333, 0.1221], ["N", 1.0, 0.3333, 0.1221], ["Ga", 0.1667, 0.6667, 0.163], ["Ga", 0.3333, 1.0, 0.163], ["Ga", 0.1667, 0.1667, 0.163], ["Ga", 0.3333, 0.5, 0.163], ["Ga", 0.5, 0.8333, 0.163], ["Ga", 0.5, 0.3333, 0.163], ["Ga", 0.6667, 0.6667, 0.163], ["Ga", 0.8333, 1.0, 0.163], ["Ga", 0.6667, 0.1667, 0.163], ["Ga", 0.8333, 0.5, 0.163], ["Ga", 0.0, 0.8333, 0.163], ["Ga", 1.0, 0.3333, 0.163], ["N", 0.0, 0.5, 0.1764], ["N", 0.1667, 0.8333, 0.1764], ["N", 0.0, 0.0, 0.1764], ["N", 0.1667, 0.3333, 0.1764], ["N", 0.3333, 0.6667, 0.1764], ["N", 0.3333, 0.1667, 0.1764], ["N", 0.5, 0.5, 0.1764], ["N", 0.6667, 0.8333, 0.1764], ["N", 0.5, 0.0, 0.1764], ["N", 0.6667, 0.3333, 0.1764], ["N", 0.8333, 0.6667, 0.1764], ["N", 0.8333, 0.1667, 0.1764], ["Ga", 0.0, 0.5, 0.2174], ["Ga", 0.1667, 0.8333, 0.2174], ["Ga", 0.0, 0.0, 0.2174], ["Ga", 0.1667, 0.3333, 0.2174], ["Ga", 0.3333, 0.6667, 0.2174], ["Ga", 0.3333, 0.1667, 0.2174], ["Ga", 0.5, 0.5, 0.2174], ["Ga", 0.6667, 0.8333, 0.2174], ["Ga", 0.5, 0.0, 0.2174], ["Ga", 0.6667, 0.3333, 0.2174], ["Ga", 0.8333, 0.6667, 0.2174], ["Ga", 0.8333, 0.1667, 0.2174], ["N", 0.1667, 0.6667, 0.2308], ["N", 0.3333, 1.0, 0.2308], ["N", 0.1667, 0.1667, 0.2308], ["N", 0.3333, 0.5, 0.2308], ["N", 0.5, 0.8333, 0.2308], ["N", 0.5, 0.3333, 0.2308], ["N", 0.6667, 0.6667, 0.2308], ["N", 0.8333, 1.0, 0.2308], ["N", 0.6667, 0.1667, 0.2308], ["N", 0.8333, 0.5, 0.2308], ["N", 0.0, 0.8333, 0.2308], ["N", 1.0, 0.3333, 0.2308], ["H", 0.3333, 1.0, 0.2521], ["H", 0.1667, 0.1667, 0.2521], ["H", 0.3333, 0.5, 0.2521], ["H", 0.5, 0.8333, 0.2521], ["H", 0.6667, 0.6667, 0.2521], ["H", 0.6667, 0.1667, 0.2521], ["H", 0.8333, 0.5, 0.2521], ["H", 0.0, 0.8333, 0.2521], ["H", 1.0, 0.3333, 0.2521], ["O", 0.1578, 0.866, 0.6222], ["O", 0.7741, 0.2111, 0.7131], ["O", 0.5087, 0.2755, 0.8622], ["O", 0.754, 0.5571, 0.9199], ["O", 0.2838, 0.7179, 0.711], ["Ta", 0.4477, 0.6271, 0.8823], ["O", 0.4846, 0.0356, 0.8464], ["Ta", 0.6093, 0.1828, 0.8736], ["O", 0.4669, 0.5128, 0.6233], ["O", 0.3173, 0.8512, 0.9227], ["O", 0.9542, 0.3758, 0.7684], ["O", 0.9484, 0.3403, 0.9157], ["Si", 0.0143, 0.775, 0.9411], ["Ta", 0.005, 0.2246, 0.9454], ["O", 0.8412, 0.1858, 0.9635], ["O", 0.6661, 0.3864, 0.6268], ["O", 0.2645, 0.5181, 0.7385], ["Si", 0.6774, 0.5502, 0.749], ["O", 0.8139, 0.4188, 0.8086], ["O", 0.2971, 0.6192, 0.6225], ["O", 0.9387, 0.0907, 0.862], ["O", 0.4979, 0.0994, 0.9059], ["Ta", 0.5719, 0.6823, 0.6588], ["O", 0.3228, 0.1425, 0.6254], ["O", 0.7399, 0.4539, 0.7356], ["O", 0.2618, 0.8358, 0.8122], ["O", 0.895, 0.1704, 0.6223], ["O", 0.5322, 0.8257, 0.8844], ["O", 0.2675, 0.3144, 0.8344], ["O", 0.9032, 0.8237, 0.8677], ["Ta", 0.666, 0.0016, 0.7042], ["Ta", 0.6684, 0.644, 0.9417], ["Si", 0.2003, 0.0924, 0.7962], ["O", 0.1839, 0.685, 0.763], ["Si", 0.8468, 0.8716, 0.7401], ["O", 0.8477, 0.5062, 0.6683], ["O", 0.4595, 0.1461, 0.7498], ["Si", 0.3869, 0.9927, 0.8187], ["O", 0.5573, 0.4985, 0.9651], ["O", 0.3491, 0.5971, 0.8482], ["Ta", 0.8443, 0.4485, 0.928], ["O", 0.2839, 0.2431, 0.7813], ["Si", 0.7494, 0.5286, 0.6449], ["O", 0.7913, 0.6173, 0.8334], ["Ta", 0.2048, 0.4566, 0.8261], ["O", 0.0254, 0.3021, 0.8125], ["Si", 0.1869, 0.6066, 0.7343], ["O", 0.7112, 0.2197, 0.7679], ["O", 0.0899, 0.1543, 0.6858], ["O", 0.0216, 0.5133, 0.9581], ["Si", 0.7669, 0.7354, 0.8475], ["O", 0.6066, 0.8112, 0.6861], ["Ta", 0.0215, 0.523, 0.6608], ["O", 0.1822, 0.0932, 0.8793], ["Ta", 0.3082, 0.3943, 0.7577], ["O", 0.0484, 0.0323, 0.6316], ["O", 0.0444, 0.0449, 0.8075], ["Ta", 0.2954, 0.8689, 0.6892], ["O", 0.9914, 0.6851, 0.7954], ["O", 0.0241, 0.8968, 0.9215], ["O", 0.7799, 0.8515, 0.825], ["O", 0.1861, 0.3422, 0.6271], ["Si", 0.8314, 0.5712, 0.8047], ["O", 0.7618, 0.7036, 0.7333], ["O", 0.5873, 0.9471, 0.9327], ["O", 0.2717, 0.5956, 0.9059], ["Ta", 0.9826, 0.9833, 0.8903], ["Si", 0.5562, 0.0873, 0.7624], ["O", 0.7892, 0.9086, 0.9076], ["Si", 0.1124, 0.1326, 0.7185], ["O", 0.7225, 0.5684, 0.7814], ["O", 0.2577, 0.9222, 0.7236], ["O", 0.7209, 0.0901, 0.8892], ["O", 0.3207, 0.6719, 0.9632], ["O", 0.0014, 0.5027, 0.6234], ["Si", 0.1452, 0.6989, 0.7954], ["O", 0.1682, 0.3606, 0.9623], ["O", 0.6637, 0.581, 0.6653], ["Ta", 0.2084, 0.6621, 0.9341], ["O", 0.4892, 0.9679, 0.6839], ["Si", 0.2952, 0.0559, 0.7427], ["O", 0.4623, 0.0467, 0.9626], ["O", 0.4952, 0.0253, 0.7929], ["O", 0.1979, 0.9923, 0.7705], ["O", 0.7946, 0.2379, 0.8466], ["O", 0.2709, 0.1594, 0.7227], ["Ta", 0.8505, 0.2647, 0.8034], ["Si", 0.4647, 0.9883, 0.9318], ["O", 0.0122, 0.0753, 0.963], ["O", 0.3044, 0.0848, 0.8202], ["O", 0.5631, 0.9873, 0.7386], ["O", 0.3768, 0.551, 0.6667], ["O", 0.8391, 0.6606, 0.6247], ["Si", 0.6602, 0.9366, 0.904], ["O", 0.6379, 0.7978, 0.6273], ["Si", 0.8738, 0.9695, 0.8022], ["O", 0.8506, 0.8848, 0.7734], ["O", 0.3696, 0.4131, 0.8864], ["O", 0.6175, 0.6587, 0.863], ["O", 0.5051, 0.4761, 0.747], ["O", 0.0199, 0.6546, 0.9205], ["Ta", 0.849, 0.3648, 0.7372], ["O", 0.6902, 0.796, 0.9636], ["O", 0.8085, 0.0724, 0.7987], ["O", 0.0257, 0.5107, 0.72], ["Ta", 0.9835, 0.1758, 0.6561], ["O", 0.2238, 0.9775, 0.67], ["O", 0.1372, 0.5742, 0.814], ["Ta", 0.9287, 0.2432, 0.8772], ["O", 0.0218, 0.1689, 0.9083], ["O", 0.0029, 0.9684, 0.7269], ["Si", 0.1881, 0.0061, 0.6385], ["O", 0.8739, 0.7088, 0.9614], ["O", 0.8142, 0.0733, 0.6741], ["Si", 0.3184, 0.4948, 0.6351], ["O", 0.0287, 0.3588, 0.6691], ["O", 0.7298, 0.3632, 0.9584], ["O", 0.1254, 0.2532, 0.7396], ["O", 0.1618, 0.7054, 0.6667], ["O", 0.3031, 0.4817, 0.7907], ["O", 0.5343, 0.6335, 0.918], ["O", 0.144, 0.8138, 0.9622], ["Ta", 0.3304, 0.2616, 0.8649], ["O", 0.7665, 0.9462, 0.727], ["O", 0.7466, 0.3443, 0.8945], ["O", 0.0852, 0.3897, 0.862]]}, "structure_after_r2scan": {"lattice_angstrom": [[9.567, 5.524, 0.0], [-9.567, 5.524, 0.0], [0.0, 0.0, 47.793]], "sites_fractional": [["Ga", 0.9984, 0.4999, 0.5857], ["Ga", 0.1621, 0.8338, 0.5858], ["Ga", 0.0005, 0.0003, 0.5909], ["Ga", 0.1629, 0.3302, 0.587], ["Ga", 0.325, 0.6612, 0.5857], ["Ga", 0.3314, 0.1667, 0.5883], ["Ga", 0.4954, 0.4992, 0.5857], ["Ga", 0.6632, 0.8264, 0.5893], ["Ga", 0.4984, 0.0003, 0.581], ["Ga", 0.6656, 0.3423, 0.5896], ["Ga", 0.8339, 0.6661, 0.5873], ["Ga", 0.837, 0.1656, 0.5871], ["N", 0.1632, 0.6685, 0.5729], ["N", 0.3332, 0.0012, 0.5727], ["N", 0.1628, 0.164, 0.5743], ["N", 0.328, 0.4964, 0.5719], ["N", 0.498, 0.8313, 0.5746], ["N", 0.4967, 0.3315, 0.5741], ["N", 0.6648, 0.6643, 0.5738], ["N", 0.8302, 0.9932, 0.5752], ["N", 0.6681, 0.1709, 0.5762], ["N", 0.8318, 0.4989, 0.5731], ["N", 0.995, 0.8356, 0.5736], ["N", 0.9996, 0.3336, 0.5731], ["Ga", 0.1659, 0.6669, 0.5325], ["Ga", 0.3318, 0.0005, 0.532], ["Ga", 0.1655, 0.1659, 0.5335], ["Ga", 0.3323, 0.4986, 0.5321], ["Ga", 0.5003, 0.8314, 0.5326], ["Ga", 0.4994, 0.3328, 0.5333], ["Ga", 0.6669, 0.6665, 0.5331], ["Ga", 0.8338, 0.998, 0.5339], ["Ga", 0.6691, 0.1699, 0.533], ["Ga", 0.833, 0.5002, 0.5328], ["Ga", 0.9983, 0.8341, 0.5332], ["Ga", 0.0011, 0.334, 0.5326], ["N", 0.0, 0.5, 0.5193], ["N", 0.1667, 0.8333, 0.5193], ["N", 0.0, 0.0, 0.5193], ["N", 0.1667, 0.3333, 0.5193], ["N", 0.3333, 0.6667, 0.5193], ["N", 0.3333, 0.1667, 0.5193], ["N", 0.5, 0.5, 0.5193], ["N", 0.6667, 0.8333, 0.5193], ["N", 0.5, 0.0, 0.5193], ["N", 0.6667, 0.3333, 0.5193], ["N", 0.8333, 0.6667, 0.5193], ["N", 0.8333, 0.1667, 0.5193], ["Ga", 0.0, 0.5, 0.4784], ["Ga", 0.1667, 0.8333, 0.4784], ["Ga", 0.0, 0.0, 0.4784], ["Ga", 0.1667, 0.3333, 0.4784], ["Ga", 0.3333, 0.6667, 0.4784], ["Ga", 0.3333, 0.1667, 0.4784], ["Ga", 0.5, 0.5, 0.4784], ["Ga", 0.6667, 0.8333, 0.4784], ["Ga", 0.5, 0.0, 0.4784], ["Ga", 0.6667, 0.3333, 0.4784], ["Ga", 0.8333, 0.6667, 0.4784], ["Ga", 0.8333, 0.1667, 0.4784], ["N", 0.1667, 0.6667, 0.465], ["N", 0.3333, 1.0, 0.465], ["N", 0.1667, 0.1667, 0.465], ["N", 0.3333, 0.5, 0.465], ["N", 0.5, 0.8333, 0.465], ["N", 0.5, 0.3333, 0.465], ["N", 0.6667, 0.6667, 0.465], ["N", 0.8333, 1.0, 0.465], ["N", 0.6667, 0.1667, 0.465], ["N", 0.8333, 0.5, 0.465], ["N", 0.0, 0.8333, 0.465], ["N", 1.0, 0.3333, 0.465], ["Ga", 0.1667, 0.6667, 0.424], ["Ga", 0.3333, 1.0, 0.424], ["Ga", 0.1667, 0.1667, 0.424], ["Ga", 0.3333, 0.5, 0.424], ["Ga", 0.5, 0.8333, 0.424], ["Ga", 0.5, 0.3333, 0.424], ["Ga", 0.6667, 0.6667, 0.424], ["Ga", 0.8333, 1.0, 0.424], ["Ga", 0.6667, 0.1667, 0.424], ["Ga", 0.8333, 0.5, 0.424], ["Ga", 0.0, 0.8333, 0.424], ["Ga", 1.0, 0.3333, 0.424], ["N", 0.0, 0.5, 0.4106], ["N", 0.1667, 0.8333, 0.4106], ["N", 0.0, 0.0, 0.4106], ["N", 0.1667, 0.3333, 0.4106], ["N", 0.3333, 0.6667, 0.4106], ["N", 0.3333, 0.1667, 0.4106], ["N", 0.5, 0.5, 0.4106], ["N", 0.6667, 0.8333, 0.4106], ["N", 0.5, 0.0, 0.4106], ["N", 0.6667, 0.3333, 0.4106], ["N", 0.8333, 0.6667, 0.4106], ["N", 0.8333, 0.1667, 0.4106], ["Ga", 0.0, 0.5, 0.3697], ["Ga", 0.1667, 0.8333, 0.3697], ["Ga", 0.0, 0.0, 0.3697], ["Ga", 0.1667, 0.3333, 0.3697], ["Ga", 0.3333, 0.6667, 0.3697], ["Ga", 0.3333, 0.1667, 0.3697], ["Ga", 0.5, 0.5, 0.3697], ["Ga", 0.6667, 0.8333, 0.3697], ["Ga", 0.5, 0.0, 0.3697], ["Ga", 0.6667, 0.3333, 0.3697], ["Ga", 0.8333, 0.6667, 0.3697], ["Ga", 0.8333, 0.1667, 0.3697], ["N", 0.1667, 0.6667, 0.3563], ["N", 0.3333, 1.0, 0.3563], ["N", 0.1667, 0.1667, 0.3563], ["N", 0.3333, 0.5, 0.3563], ["N", 0.5, 0.8333, 0.3563], ["N", 0.5, 0.3333, 0.3563], ["N", 0.6667, 0.6667, 0.3563], ["N", 0.8333, 1.0, 0.3563], ["N", 0.6667, 0.1667, 0.3563], ["N", 0.8333, 0.5, 0.3563], ["N", 0.0, 0.8333, 0.3563], ["N", 1.0, 0.3333, 0.3563], ["H", 0.3333, 1.0, 0.335], ["H", 0.1667, 0.1667, 0.335], ["H", 0.3333, 0.5, 0.335], ["H", 0.5, 0.8333, 0.335], ["H", 0.6667, 0.6667, 0.335], ["H", 0.6667, 0.1667, 0.335], ["H", 0.8333, 0.5, 0.335], ["H", 0.0, 0.8333, 0.335], ["H", 1.0, 0.3333, 0.335], ["Ga", 0.0047, 0.5002, 0.9973], ["Ga", 0.1646, 0.8308, 0.0002], ["Ga", 0.0002, 0.0067, 0.9992], ["Ga", 0.1723, 0.3402, 0.0003], ["Ga", 0.3359, 0.6688, 0.0007], ["Ga", 0.3357, 0.1655, 0.0062], ["Ga", 0.509, 0.5021, 0.0013], ["Ga", 0.671, 0.8315, 0.9994], ["Ga", 0.4995, 0.0036, 0.9977], ["Ga", 0.676, 0.3375, 0.9963], ["Ga", 0.8401, 0.6733, 0.0005], ["Ga", 0.8323, 0.1668, 0.0017], ["N", 0.1673, 0.6661, 0.0137], ["N", 0.3313, 0.9965, 0.0138], ["N", 0.1714, 0.1717, 0.0136], ["N", 0.3414, 0.5032, 0.0133], ["N", 0.5045, 0.8384, 0.0118], ["N", 0.5062, 0.3308, 0.0129], ["N", 0.6728, 0.6676, 0.0151], ["N", 0.8327, 0.9998, 0.014], ["N", 0.665, 0.1687, 0.0126], ["N", 0.8387, 0.5036, 0.012], ["N", 0.004, 0.8421, 0.0134], ["N", 0.0029, 0.3357, 0.0138], ["Ga", 0.1657, 0.6655, 0.054], ["Ga", 0.333, 0.9976, 0.0548], ["Ga", 0.1656, 0.1671, 0.0548], ["Ga", 0.3343, 0.5005, 0.0542], ["Ga", 0.5013, 0.8347, 0.0533], ["Ga", 0.503, 0.3344, 0.0545], ["Ga", 0.6682, 0.6676, 0.0548], ["Ga", 0.8329, 0.9995, 0.0543], ["Ga", 0.6659, 0.1672, 0.0535], ["Ga", 0.8344, 0.5003, 0.0532], ["Ga", 0.0003, 0.8347, 0.0541], ["Ga", 0.0002, 0.3345, 0.0541], ["N", 0.0, 0.5, 0.0677], ["N", 0.1667, 0.8333, 0.0677], ["N", 0.0, 0.0, 0.0677], ["N", 0.1667, 0.3333, 0.0677], ["N", 0.3333, 0.6667, 0.0677], ["N", 0.3333, 0.1667, 0.0677], ["N", 0.5, 0.5, 0.0677], ["N", 0.6667, 0.8333, 0.0677], ["N", 0.5, 0.0, 0.0677], ["N", 0.6667, 0.3333, 0.0677], ["N", 0.8333, 0.6667, 0.0677], ["N", 0.8333, 0.1667, 0.0677], ["Ga", 0.0, 0.5, 0.1087], ["Ga", 0.1667, 0.8333, 0.1087], ["Ga", 0.0, 0.0, 0.1087], ["Ga", 0.1667, 0.3333, 0.1087], ["Ga", 0.3333, 0.6667, 0.1087], ["Ga", 0.3333, 0.1667, 0.1087], ["Ga", 0.5, 0.5, 0.1087], ["Ga", 0.6667, 0.8333, 0.1087], ["Ga", 0.5, 0.0, 0.1087], ["Ga", 0.6667, 0.3333, 0.1087], ["Ga", 0.8333, 0.6667, 0.1087], ["Ga", 0.8333, 0.1667, 0.1087], ["N", 0.1667, 0.6667, 0.1221], ["N", 0.3333, 1.0, 0.1221], ["N", 0.1667, 0.1667, 0.1221], ["N", 0.3333, 0.5, 0.1221], ["N", 0.5, 0.8333, 0.1221], ["N", 0.5, 0.3333, 0.1221], ["N", 0.6667, 0.6667, 0.1221], ["N", 0.8333, 1.0, 0.1221], ["N", 0.6667, 0.1667, 0.1221], ["N", 0.8333, 0.5, 0.1221], ["N", 0.0, 0.8333, 0.1221], ["N", 1.0, 0.3333, 0.1221], ["Ga", 0.1667, 0.6667, 0.163], ["Ga", 0.3333, 1.0, 0.163], ["Ga", 0.1667, 0.1667, 0.163], ["Ga", 0.3333, 0.5, 0.163], ["Ga", 0.5, 0.8333, 0.163], ["Ga", 0.5, 0.3333, 0.163], ["Ga", 0.6667, 0.6667, 0.163], ["Ga", 0.8333, 1.0, 0.163], ["Ga", 0.6667, 0.1667, 0.163], ["Ga", 0.8333, 0.5, 0.163], ["Ga", 0.0, 0.8333, 0.163], ["Ga", 1.0, 0.3333, 0.163], ["N", 0.0, 0.5, 0.1764], ["N", 0.1667, 0.8333, 0.1764], ["N", 0.0, 0.0, 0.1764], ["N", 0.1667, 0.3333, 0.1764], ["N", 0.3333, 0.6667, 0.1764], ["N", 0.3333, 0.1667, 0.1764], ["N", 0.5, 0.5, 0.1764], ["N", 0.6667, 0.8333, 0.1764], ["N", 0.5, 0.0, 0.1764], ["N", 0.6667, 0.3333, 0.1764], ["N", 0.8333, 0.6667, 0.1764], ["N", 0.8333, 0.1667, 0.1764], ["Ga", 0.0, 0.5, 0.2174], ["Ga", 0.1667, 0.8333, 0.2174], ["Ga", 0.0, 0.0, 0.2174], ["Ga", 0.1667, 0.3333, 0.2174], ["Ga", 0.3333, 0.6667, 0.2174], ["Ga", 0.3333, 0.1667, 0.2174], ["Ga", 0.5, 0.5, 0.2174], ["Ga", 0.6667, 0.8333, 0.2174], ["Ga", 0.5, 0.0, 0.2174], ["Ga", 0.6667, 0.3333, 0.2174], ["Ga", 0.8333, 0.6667, 0.2174], ["Ga", 0.8333, 0.1667, 0.2174], ["N", 0.1667, 0.6667, 0.2308], ["N", 0.3333, 1.0, 0.2308], ["N", 0.1667, 0.1667, 0.2308], ["N", 0.3333, 0.5, 0.2308], ["N", 0.5, 0.8333, 0.2308], ["N", 0.5, 0.3333, 0.2308], ["N", 0.6667, 0.6667, 0.2308], ["N", 0.8333, 1.0, 0.2308], ["N", 0.6667, 0.1667, 0.2308], ["N", 0.8333, 0.5, 0.2308], ["N", 0.0, 0.8333, 0.2308], ["N", 1.0, 0.3333, 0.2308], ["H", 0.3333, 1.0, 0.2521], ["H", 0.1667, 0.1667, 0.2521], ["H", 0.3333, 0.5, 0.2521], ["H", 0.5, 0.8333, 0.2521], ["H", 0.6667, 0.6667, 0.2521], ["H", 0.6667, 0.1667, 0.2521], ["H", 0.8333, 0.5, 0.2521], ["H", 0.0, 0.8333, 0.2521], ["H", 1.0, 0.3333, 0.2521], ["O", 0.1545, 0.8612, 0.6222], ["O", 0.7587, 0.1921, 0.7132], ["O", 0.5023, 0.2553, 0.8613], ["O", 0.7514, 0.5444, 0.9201], ["O", 0.2701, 0.7057, 0.7116], ["Ta", 0.4374, 0.6012, 0.8823], ["O", 0.4704, 0.0118, 0.8464], ["Ta", 0.5992, 0.1604, 0.8728], ["O", 0.4624, 0.5101, 0.6232], ["O", 0.3104, 0.8301, 0.9225], ["O", 0.9407, 0.3564, 0.7684], ["O", 0.9443, 0.325, 0.9156], ["Si", 0.0121, 0.7618, 0.9409], ["Ta", 0.9999, 0.2092, 0.9452], ["O", 0.8377, 0.1713, 0.9636], ["O", 0.6605, 0.3821, 0.6266], ["O", 0.2513, 0.4998, 0.7375], ["Si", 0.6639, 0.5322, 0.7495], ["O", 0.7965, 0.3932, 0.8087], ["O", 0.2952, 0.6184, 0.6226], ["O", 0.9262, 0.0678, 0.8619], ["O", 0.489, 0.0778, 0.9055], ["Ta", 0.565, 0.6742, 0.6581], ["O", 0.3161, 0.1379, 0.6257], ["O", 0.7267, 0.4356, 0.7362], ["O", 0.2437, 0.8174, 0.8123], ["O", 0.8854, 0.1631, 0.623], ["O", 0.5198, 0.8, 0.8846], ["O", 0.2574, 0.2943, 0.8337], ["O", 0.893, 0.8012, 0.8675], ["Ta", 0.6517, 0.9847, 0.7048], ["Ta", 0.6686, 0.6393, 0.9408], ["Si", 0.1877, 0.0753, 0.7965], ["O", 0.1717, 0.664, 0.7636], ["Si", 0.8343, 0.8542, 0.7399], ["O", 0.839, 0.498, 0.6686], ["O", 0.4462, 0.1306, 0.7505], ["Si", 0.3726, 0.9722, 0.8187], ["O", 0.568, 0.4966, 0.9658], ["O", 0.3373, 0.5715, 0.8483], ["Ta", 0.8363, 0.4319, 0.9276], ["O", 0.2684, 0.2252, 0.7812], ["Si", 0.7439, 0.5232, 0.645], ["O", 0.7792, 0.5912, 0.834], ["Ta", 0.1923, 0.4348, 0.8257], ["O", 0.0126, 0.2807, 0.8119], ["Si", 0.1738, 0.5895, 0.7343], ["O", 0.6975, 0.1981, 0.7676], ["O", 0.0832, 0.1443, 0.6857], ["O", 0.0164, 0.4994, 0.9585], ["Si", 0.7565, 0.7117, 0.8473], ["O", 0.5975, 0.7986, 0.6862], ["Ta", 0.0109, 0.5112, 0.6615], ["O", 0.1718, 0.0729, 0.8784], ["Ta", 0.2931, 0.3748, 0.757], ["O", 0.0418, 0.0251, 0.6317], ["O", 0.0328, 0.025, 0.8086], ["Ta", 0.2838, 0.8566, 0.6894], ["O", 0.9756, 0.6596, 0.7954], ["O", 0.0205, 0.8816, 0.9209], ["O", 0.7688, 0.8259, 0.8245], ["O", 0.1817, 0.3398, 0.6267], ["Si", 0.816, 0.5465, 0.8048], ["O", 0.749, 0.6857, 0.7338], ["O", 0.5797, 0.9263, 0.9324], ["O", 0.2637, 0.5716, 0.9059], ["Ta", 0.9738, 0.9626, 0.8895], ["Si", 0.5408, 0.0682, 0.7624], ["O", 0.7754, 0.8783, 0.9077], ["Si", 0.0976, 0.1175, 0.7186], ["O", 0.7076, 0.5483, 0.782], ["O", 0.2444, 0.9111, 0.7234], ["O", 0.7103, 0.0652, 0.8888], ["O", 0.3152, 0.6562, 0.963], ["O", 0.9935, 0.4932, 0.6239], ["Si", 0.1308, 0.6774, 0.7958], ["O", 0.1639, 0.3458, 0.9619], ["O", 0.6558, 0.5726, 0.6653], ["Ta", 0.2015, 0.6411, 0.9337], ["O", 0.4774, 0.9527, 0.6837], ["Si", 0.2823, 0.0427, 0.7431], ["O", 0.4562, 0.0285, 0.962], ["O", 0.4796, 0.0036, 0.7928], ["O", 0.1843, 0.9756, 0.7706], ["O", 0.7811, 0.2165, 0.8469], ["O", 0.2578, 0.1494, 0.724], ["Ta", 0.8377, 0.2427, 0.8029], ["Si", 0.4576, 0.9678, 0.9313], ["O", 0.0095, 0.0611, 0.9629], ["O", 0.2947, 0.0693, 0.8204], ["O", 0.545, 0.9672, 0.7385], ["O", 0.3692, 0.5442, 0.6666], ["O", 0.8352, 0.6562, 0.6251], ["Si", 0.6495, 0.9117, 0.9036], ["O", 0.637, 0.7953, 0.6274], ["Si", 0.8627, 0.9483, 0.8024], ["O", 0.8462, 0.8702, 0.773], ["O", 0.3605, 0.3871, 0.8857], ["O", 0.6079, 0.6359, 0.8633], ["O", 0.4925, 0.4584, 0.7473], ["O", 0.016, 0.6397, 0.9206], ["Ta", 0.835, 0.3461, 0.7373], ["O", 0.6859, 0.7865, 0.9637], ["O", 0.7952, 0.0496, 0.7993], ["O", 0.0126, 0.4942, 0.7202], ["Ta", 0.9716, 0.1628, 0.6567], ["O", 0.2159, 0.9695, 0.6702], ["O", 0.1254, 0.5552, 0.8149], ["Ta", 0.9165, 0.2206, 0.8774], ["O", 0.0038, 0.1426, 0.9083], ["O", 0.9882, 0.9516, 0.7256], ["Si", 0.1821, 0.0002, 0.6388], ["O", 0.8723, 0.7005, 0.9613], ["O", 0.8048, 0.0581, 0.6749], ["Si", 0.313, 0.4914, 0.635], ["O", 0.0158, 0.3452, 0.6696], ["O", 0.7255, 0.3493, 0.9585], ["O", 0.1039, 0.2334, 0.7401], ["O", 0.1507, 0.6938, 0.6667], ["O", 0.2876, 0.4621, 0.7899], ["O", 0.5212, 0.6077, 0.9187], ["O", 0.1409, 0.8035, 0.9623], ["Ta", 0.3216, 0.2382, 0.8634], ["O", 0.7505, 0.9282, 0.7279], ["O", 0.7358, 0.3211, 0.8952], ["O", 0.0731, 0.3642, 0.8615]]}, "definitions": "The barrier for holes is the channel's valence edge less the insulator's, and that for electrons is the insulator's conduction edge less the channel's. By our own rule, the glass's valence edge passes over one filled level for every 20 anions, which in oxides usually puts it 0.2 to 0.7 eV under the highest, and with nitrogen can put it further. Its conduction edge passes over up to as many empty levels that are spread over fewer than ten atoms.", "run_times": ["r²SCAN and HSE06 on the channel's crystal (4 atoms): 11 s on 16 vCPUs (Intel Xeon).", "melt, quench and vibrations of the glass with PET-MAD, 6 runs (104 atoms): 1,718 to 2,191 s each on 4 vCPUs (AMD EPYC).", "r²SCAN relaxation of the glass in the DFT code, 6 runs (104 atoms): 182 to 539 s each on 16 vCPUs (AMD EPYC, Intel Xeon).", "levels of the glass in the DFT code, once with HSE06 and twice with dielectric-dependent PBE0, 6 runs (104 atoms): 229 to 577 s each on 16 vCPUs (AMD EPYC, Intel Xeon).", "melt and quench of the insulator on the channel with PET-MAD, 10 runs (294 atoms): 767 to 2,152 s each on 16 vCPUs (AMD EPYC, Intel Xeon).", "r²SCAN relaxation of the stack in the DFT code, 10 runs (384 atoms): 377 to 738 s each on 16 vCPUs (AMD EPYC, Intel Xeon)."]}